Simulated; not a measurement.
{"formula": "AgAu2SnTe4", "space_group": "I-42m", "property": "Mössbauer parameters", "of": {"nucleus": "197Au"}, "method": {"name": "r²SCAN+rVV10", "program": "dft", "known_error": "Those of linear gold(I) were 11 to 38% too small, and those of square-planar gold(III) up to 1.9 mm/s off, most of all where the measured one is near zero."}, "notes": ["Spin–orbit coupling is left out, which can move the gradients at and beside Au, Sn and Te. In our tests it moved some heavy elements' by next to nothing, and Bi's in Bi₂Se₃ by over half."], "structure": {"cell": {"a": 6.302, "c": 12.692}, "sites": [["Ag", "2a", 0, 0, 0], ["Au", "4d", 0, 0.5, 0.25], ["Sn", "2b", 0, 0, 0.5], ["Te", "8i", 0.2456, 0.2456, 0.1303]], "relaxed_in": "r²SCAN+rVV10", "starting_structure": "a calculated one from the Alexandria database"}, "values": {"sites": {"Au": {"isomer_shift_mm_per_s": null, "quadrupole_splitting_mm_per_s": -0.11, "Vzz_1e21_V_per_m2": -0.99, "asymmetry": 0, "Vzz_axis": "along c"}}}, "ground_state": {"method": "r²SCAN+rVV10", "program": "dft", "energy_above_hull_meV_per_atom": 89, "magnetic_order": "none"}, "notes_on_the_results": {"notes": ["The parameters are for atoms at rest. Velocities are for the γ ray of 77.3 keV. The splitting has the sign of eQVzz, for the ground level's tabulated quadrupole moment Q of +547 mb (Stone, IAEA, INDC(NDS)-0833, 2021).", "At Au the isomer shift comes out as +0.27 mm/s.", "At Au, a coarser mesh of k-points changes the quadrupole splitting by 0.01 mm/s.", "By Löwdin's projections in the DFT code, Au's d orbitals hold 9.73 electrons, and dxy + dx²−y² − (dxz + dyz)/2 − dz² is 0.00, with z along the axis of Vzz. These counts move charge from anions to cations, so they compare only between sites with like neighbours, and to about 0.03 electron. A positive imbalance makes Vzz more positive, but uneven p orbitals, which aren't counted, often outweigh it.", "The isomer shift is against a source in Pt, from the density at the nucleus by a straight line that is fitted to the measured shifts of 12 sites. It misses those by nearly a fifth of their range, so the shift isn't given as a value."]}, "run_times": {"this_property": ["r²SCAN+rVV10 single point with electric field gradients (8 atoms, 1,600 k-points): 1.7 min on 4 vCPUs (Intel Xeon).", "r²SCAN+rVV10 single point with electric field gradients on a coarser k-mesh as a check (8 atoms, 800 k-points): 86 s on 4 vCPUs (Intel Xeon).", "r²SCAN+rVV10 single point (8 atoms, 392 k-points): 50 s on 4 vCPUs (AMD EPYC).", "Together these used 16 vCPU-minutes."]}}